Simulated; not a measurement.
{"formula": "Tl2Y2PaS6", "space_group": "C2/m", "property": "effective masses", "method": {"name": "r²SCAN+rVV10 without spin–orbit coupling or phonons, as the bare bands' conductivity masses, averaged over each edge's carriers at 300 K", "program": "The DFT code and BoltzTraP2 26.3.1", "known_error": "We have no test on magnets or on bands as narrow as its holes', whose masses depend strongly on the functional, and whose real carriers often hop as small polarons."}, "notes": ["A carrier's mass is the harmonic mean over directions.", "The distance to the next band is the least at one k-point, among the states within 0.1 eV of the edge.", "A density-of-states mass is that of one band with both spins which would hold as many carriers.", "The moments are held in their order, which a real crystal may have lost at 300 K. Another order, even of nearly the same energy, can halve or double a heavy mass.", "Values are capped at 50 mₑ. A heavier mass is only rough, and the interpolation's noise can make it far too light.", "In reality an actinide's 5f bands are much changed by spin–orbit coupling and by correlation, which are left out, so the figures for any edge that is made of them are only a rough guide.", "Coordinates of k are in the reciprocal axes of the conventional cell.", "The remaining notes are on the crystal's structure and ground state.", "Few compounds of Pa have been made, so a missing competing phase is likelier than usual.", "A partly filled 5f shell has several states in r²SCAN, and a calculation can end in one that is up to 0.1 eV per atom above the lowest, with another gap and another ranking of the magnetic orders.", "r²SCAN puts the filled 5f levels of protactinium too high and the empty ones too low, so the real gap may be much wider than r²SCAN's.", "With spin–orbit coupling a gap in r²SCAN+rVV10 is usually too narrow, so it needn't be nearer the real one than the gap without.", "r²SCAN+rVV10 can choose the wrong magnetic order, or give one to a crystal that really has none."], "caution": "Some of these results are doubtful; see the notes after them.", "structure": {"cell": {"a": 6.936, "b": 12.026, "c": 7.816, "beta": 107.35}, "sites": [["Tl", "4g", 0, 0.1677, 0], ["Y", "4h", 0, 0.3336, 0.5], ["Pa", "2c", 0, 0, 0.5], ["S", "4i", 0.2639, 0, 0.3014], ["S", "8j", 0.2309, 0.1666, 0.6975]], "relaxed_in": "r²SCAN+rVV10", "starting_structure": "a calculated one from the Alexandria database"}, "values": {"electron_mass_mₑ": 2.6, "electron_masses_by_direction_mₑ": {"along b": 1.9, "at 12° from a": 2.3, "at 12° from the normal to the ab plane": 4.8}, "electron_density_of_states_mass_mₑ": 2.3, "effective_density_of_conduction_states_at_300_K_per_cm3": 8.8e+19, "conduction_bottom_at": "near k = (0.15, 1, −0.29)", "distance_to_the_next_conduction_band_of_its_spin_eV": 0.04, "distance_to_the_conduction_bottom_of_the_other_spin_eV": 0.14, "hole_mass_mₑ": 41, "hole_masses_by_direction_mₑ": {"along b": 27, "along a": 32, "normal to the ab plane": "over 50"}, "hole_density_of_states_mass_mₑ": 11, "effective_density_of_valence_states_at_300_K_per_cm3": 8.9e+20, "valence_top_at": "Γ", "distance_to_the_next_valence_band_of_its_spin_eV": 1.66, "distance_to_the_valence_top_of_the_other_spin_eV": 1.6}, "ground_state": {"method": "r²SCAN+rVV10", "program": "dft", "energy_above_hull_meV_per_atom": 38, "magnetic_order": "ferromagnetic", "kind_of_order_is_decided_in_this_method": false}, "notes_on_the_results": {"notes": ["Holes, whose edge lies at Γ: 26.8 mₑ along b, 32.0 along a and 190 normal to the ab plane, with a harmonic mean of 40.6. Their density-of-states mass, that of one band with both spins which would hold as many carriers as all their valleys do, is 10.8 mₑ. At the edge's own wavevector, the next band of its spin lies 2.47 eV lower. Among the states within 0.1 eV of the edge, that vertical distance falls to about 1.66 eV. The other spin's edge lies about 1.60 eV lower.", "HSE06 puts the valence top at zone-boundary point k = (0.5, 0.5, −0.5), so the holes' masses may differ from these.", "The gap of these bands, 0.65 eV, is well under HSE06's, 2.05, so their edges may be other states than the real ones, or have other shapes.", "The remaining notes are on the crystal's structure and ground state.", "The ground state's moments on protactinium are the spins alone, without the orbital moments that spin–orbit coupling brings. The real moments on protactinium, and their order, may be quite different, or they may vanish.", "The magnetic order is undecided, since the lowest states are too close to rank with confidence."]}, "run_times": {"this_property": ["r²SCAN+rVV10 single point with band energies, 7 runs (11 atoms, 160 k-points, spin-polarised): from 16 s (bands at 23 k-points) to 47 s (bands at 320 k-points) on 16 vCPUs (Intel Xeon), summing to 3.7 min.", "BoltzTraP2, band interpolation and Boltzmann transport (11 atoms, 9 bands, 590 irreducible k-points): 22 s on 4 vCPUs (AMD EPYC).", "Together these used 61 vCPU-minutes."]}}